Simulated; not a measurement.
{"step": "SiH2Cl2* → SiHCl2* + H*", "covered_by": "PF3*, 3 in the cell, or 3.1 a nm²", "face": "CsCl-type RuSi(110)", "about": "Part of a network of reactions for the thermal atomic layer deposition of RuSi on itself. The slab was cut from the crystal at rev-vdW-DF2's lattice (a = 2.931 Å), and is 6.3 Å thick, with its lowest 50% of atoms held and Ru and Si outermost. In rev-vdW-DF2 it had the lowest surface energy of 8 endings of 5 low-index faces that aren't polar, each in its smallest cell, at chemical potentials midway between those of the film's equilibria with its two neighbouring solids. In rev-vdW-DF2's tests of this slab with Cl, CO and an adatom, a finer k-mesh than the energies' moved an energy of adsorption by up to 0.03 eV (1.5%), a wider cell (where the site was the same) by 0.02 eV (1.1%), and more held layers by 0.04 eV (2.2%), where the percentages are of those energies' mean size. The film is taken to be this form of the crystal, though it may grow in another, or be amorphous.", "method": "Plane-wave PAW DFT in our DFT code. rev-vdW-DF2 made the structures and vibrations, from starts that learned potentials proposed, and r²SCAN+rVV10, optB88-vdW and RPBE are single points on those structures. optB88-vdW is close kin to rev-vdW-DF2, so their agreement shows little. RPBE has no dispersion, so it binds large fragments too weakly, to the slab and to each other. A star marks what is adsorbed. Energies are electronic, with no zero-point energy unless they say so. PET-MAD ran with D3 dispersion. The slab is Ru32Si32, with its lowest 32 atoms held, in a cell of 0.97 nm² by 22.5 Å, with a dipole correction. Its k-mesh is 2×2 shifted for structures and 3×3 for energies, which are extrapolated from a Gaussian smearing of 0.2 eV. Each energy had a search for lower electronic states. rev-vdW-DF2's also tested for a magnet, and the other methods have spin only where it found one. In a bond or a structure the slab's atoms are marked (s) and the layer's (l), and z is from the slab's highest atom under the layer alone. Atoms count as bonded within 1.22 times the sum of their covalent radii plus 0.1 Å, and hollows of different stacking aren't told apart. Wavenumbers are with the slab held still, so by the reduced mass the stretch of a bond to one of its atoms is too low, by up to about half where that atom is much the lighter. The layer is held still too, so the stretch of a heavy atom's bond to one of its light atoms can be several times too low. The layer's copies are spectators, and whatever the equation names is added to them. Every structure has that same count, which stay whole on the slab but are arranged anew, and its energy is taken against the layer alone, as its own search arranged it, which needn't be the lowest way. What is added can squeeze the spectators into the rest of a small cell, which can cost more than on a wide face at this coverage. Only a metal atom that is added, bare or in a complex, may bond to spectators, and not if one of its ligands is their like. Any other bond to one counts as another species, and so as another step. Whether such a layer would form, or last at a process's temperature, isn't tested here. Each reactant and product is at its lowest found, in a cell of its own with the whole layer. But SiH2Cl2* was sought by landing the free molecule, so a lower form may lie behind a barrier. A path may pass through such a form, and the values still count from the given one.", "the_layer_alone_in_rev-vdW-DF2": {"copies_by_their_bonds": {"P to 1 Ru": 3}}, "search": "The learned potential PET-MAD began 18 scans and 40 guesses with the bonds half made, tried tops in 32 further arrangements of the spectators, and refined the lowest. DFT tried 2 of its lowest paths, and a lower one may exist. Moves between sites, of the spectators too, are taken to be faster than the step.", "known_errors": ["Against 15 barriers of small molecules on Ru, Rh, Ir and NiAl, derived from measurements (three are those of functionals that match molecular beams, one of them RPBE), the mean absolute error was 0.41 eV (46% of the mean size) in rev-vdW-DF2, 0.50 (55%) in r²SCAN+rVV10, 0.35 (39%) in optB88-vdW and 0.16 (18%) in RPBE. On average rev-vdW-DF2 put the 7 from the gas 0.56 eV (77%) too low, the 5 splittings on the surface 0.29 eV (31%) too low and the 3 recombinations 0.28 eV (22%) too high. In rev-vdW-DF2, 29 differences between them of over 0.2 eV (0.87 on average) were 58% off, and 86% had the right sign. So rev-vdW-DF2 missed our pass mark (0.2 eV and 25%, with differences under 50% off and 85% right in sign). RPBE met it. Trends between faces are barely tested. No measured case had a halogen, a precursor or a large ligand, or was on Mo or a silicide.", "That check is of clean faces. Among spectators only two values were checked, water's binding among O on Ru and CO's barrier to burning among O on Rh (with 0.44 of a layer, against the measured 0.5), and the mean absolute error was 0.18 eV (20% of the mean size) in rev-vdW-DF2, 0.33 (37%) in r²SCAN+rVV10, 0.18 (21%) in optB88-vdW and 0.27 (30%) in RPBE. These are too few for a pass.", "A lower arrangement may exist. A fragment that is no step's reactant has seldom had such a start.", "Of 161 random states and tops on covered faces, a search twice as long from another seed found one lower by over 0.1 eV for 29 (18%), by 1.12 eV at most, and only a higher one for 25. It found one for 1 of the 2 that had none.", "In 14 random cases with no spin in the narrower cells, VASP's r²SCAN+rVV10 gave the saddles' heights over their two ends within 0.008 eV of this program's on average (1.0% of their mean size), and 0.04 eV at worst."], "outcome": "The top is a saddle that was converged on DFT's forces, with a negative curvature along its mode. DFT relaxations from its two sides gave the structures before and after it. Those could stop at 0.05 eV/Å, so either may be a shelf and no true minimum.", "top_above_the_reactants_eV": {"covered": {"rev-vdW-DF2": 0.22, "r²SCAN+rVV10": 0.23, "optB88-vdW": 0.23, "RPBE": 0.24, "range": "0.02 eV, 9% of their mean size (0.01 eV without RPBE)"}, "clean": {"rev-vdW-DF2": 0.29, "r²SCAN+rVV10": 0.39, "optB88-vdW": 0.28, "RPBE": 0.33}}, "top_above_the_free_molecule_eV": {"covered": {"rev-vdW-DF2": -1.02, "r²SCAN+rVV10": -1.18, "optB88-vdW": -0.91, "RPBE": 0.31, "range": "1.49 eV, 174% of their mean size (0.27 eV without RPBE)", "signs": "differ, but only by RPBE's"}, "clean": {"rev-vdW-DF2": -1.4, "r²SCAN+rVV10": -1.51, "optB88-vdW": -1.23, "RPBE": -0.46}}, "top_above_the_products_eV": {"covered": {"rev-vdW-DF2": 0.45, "r²SCAN+rVV10": 0.44, "optB88-vdW": 0.57, "RPBE": 0.32, "range": "0.25 eV, 56% of their mean size (0.13 eV without RPBE)"}, "clean": {"rev-vdW-DF2": 0.34, "r²SCAN+rVV10": 0.39, "optB88-vdW": 0.37, "RPBE": 0.37}}, "reaction_energy_eV": {"covered": {"rev-vdW-DF2": -0.22, "r²SCAN+rVV10": -0.21, "optB88-vdW": -0.34, "RPBE": -0.08, "range": "0.26 eV, 122% of their mean size (0.13 eV without RPBE)", "signs": "agree"}, "clean": {"rev-vdW-DF2": -0.05, "r²SCAN+rVV10": 0.0, "optB88-vdW": -0.08, "RPBE": -0.04}}, "rise_of_the_top_from_the_clean_face_eV": {"rev-vdW-DF2": 0.38, "r²SCAN+rVV10": 0.33, "optB88-vdW": 0.32, "RPBE": 0.76, "range": "0.44 eV, 98% of their mean size (0.06 eV without RPBE)", "signs": "agree"}, "entrance": "PET-MAD pressed the molecule through the layer onto the slab and lifted it off in several ways, and DFT relaxed only the highest point of the lowest one or two, with the height of its centre held and springs that keep its bonds from stretching far, which can raise it. A point whose layer then moved by over 0.8 Å is passed over, so the easiest way in may be lower. It lay 4.2 Å from the slab, and at -0.27 eV against the free molecule in rev-vdW-DF2. So no clear barrier over the gas was seen, but the potential may hide one further in. The layer moved by up to 0.6 Å in that relaxation, so a point further in may lie higher.", "rates": {"about": "By transition-state theory, at kT/h over the highest in free energy of the top and the two sides, with no tunnelling, diffusion or count of equivalent paths. Where two fragments meet, a constant is per site, and is to be multiplied by both coverages. The adsorbate's atoms vibrate harmonically on a rigid slab, with imaginary modes and those under 50 cm⁻¹ raised to that, which understates the entropy of what is loosely bound. They leave out the layer's own vibrations and the entropy of its arrangements.", "°C": [200, 300, 400], "forward": {"rev-vdW-DF2_zero_point_change_to_the_top_eV": -0.06, "rev-vdW-DF2_prefactor_over_the_top_at_300_°C_per_s": "1.0e+13", "log10_rate_constant_per_s": {"rev-vdW-DF2": [11.3, 11.6, 11.9], "r²SCAN+rVV10": [11.2, 11.5, 11.8], "optB88-vdW": [11.2, 11.6, 11.8], "RPBE": [11.0, 11.4, 11.7], "range": [0.3, 0.2, 0.2], "range_without_RPBE": [0.1, 0.1, 0.1]}}, "backward": {"rev-vdW-DF2_zero_point_change_to_the_top_eV": -0.07, "rev-vdW-DF2_prefactor_over_the_top_at_300_°C_per_s": "4.4e+12", "log10_rate_constant_per_s": {"rev-vdW-DF2": [8.6, 9.4, 9.9], "r²SCAN+rVV10": [8.7, 9.4, 9.9], "optB88-vdW": [7.4, 8.3, 9.0], "RPBE": [9.9, 10.4, 10.8], "range": [2.5, 2.1, 1.8], "range_without_RPBE": [1.3, 1.1, 0.9]}}, "from_the_gas": {"about": "Of an ideal gas that is trapped at every collision, and then either leaves or takes this step, on 15 sites a nm². It assumes a free way to where the path begins, which may be a ready hole in the layer, so the real chance may be orders of magnitude lower.", "collisions_per_site_and_s_at_10_Pa": [8000.0, 7300.0, 6700.0], "log10_chance_per_collision_if_the_way_in_is_free": {"rev-vdW-DF2": [0.0, 0.0, 0.0], "r²SCAN+rVV10": [0.0, 0.0, 0.0], "optB88-vdW": [0.0, 0.0, 0.0], "RPBE": [-7.0, -6.4, -6.0], "range": [7.0, 6.4, 6.0], "range_without_RPBE": [0.0, 0.0, 0.0]}}}, "in_rev-vdW-DF2": {"apart": {"SiH2Cl2*": "Si to 2 Ru; H to 1 Ru (×2)", "SiHCl2*": "Cl to 1 Ru; Si to 1 Ru", "H*": "H to 1 Ru"}, "along_the_path": {"before": {"eV_against_the_top_on_the_structures_mesh": -0.21, "parting_Si2–H4_Å": 1.87, "bonded": "Si to 2 Ru; H to 1 Ru (×2)"}, "top": {"eV_against_the_top_on_the_structures_mesh": 0.0, "parting_Si2–H4_Å": 3.15, "bonded": "Si to 2 Ru; H to 1 Ru; H to 1 Ru and 1 Si"}, "after": {"eV_against_the_top_on_the_structures_mesh": -0.34, "parting_Si2–H4_Å": 3.96, "bonded": "Si to 2 Ru; H to 1 Ru (×2)"}}, "at_the_top": {"bonds_to_the_slab_Å": {"Si2–Ru(s)": [2.34, 2.61], "H3–Ru(s)": [1.76], "H4–Ru(s)": [1.79], "H4–Si(s)": [1.83]}, "own_bonds_Å": {"Cl1–Si2": 2.08, "Si2–H3": 1.69, "Si2–Cl5": 2.08}, "bader_charge_e": -0.25, "bader_charges_e": {"Cl1": -0.71, "Si2": 1.94, "H3": -0.47, "H4": -0.29, "Cl5": -0.71}, "work_function_eV": {"the_layer_alone": 5.3, "with_it": 5.4}, "wavenumbers_cm-1": "442i 66 82 86 130 134 215 276 490 507 514 584 1179 1302 1490", "to_the_nearest_spectators_Å": ["H3–P(l) 3.14", "Cl1–P(l) 3.56", "Cl5–P(l) 3.57"], "structure_Å": "Cl1 0.00 0.00 3.23; Si2 -1.40 0.79 1.91; H3 -2.36 -0.58 1.69; H4 -0.28 3.57 0.91; Cl5 -2.63 1.84 3.21; Ru(s) -2.39 -0.59 -0.07; Ru(s) -0.74 1.74 -0.13; Si(s) -1.58 4.23 -0.19; Ru(s) 0.95 4.10 -0.28; P(l) -4.17 -3.09 2.22; P(l) 1.26 -3.17 2.20; P(l) -6.05 2.00 2.19"}}, "doubts": ["Some of these results are doubtful; see the notes after them."], "notes_on_the_results": {"doubts": ["On PET-MAD 11 of 56 starts of SiH2Cl2* broke up, so it may split where it reaches the slab, as most of those starts put it in a ready hole in the layer. Its state is only the lowest that stayed whole.", "In rev-vdW-DF2 1 of 2 starts of SiH2Cl2* on the clean face didn't stay as they were. The lowest of those became SiHCl2* + H*, 0.47 eV above the given state, which may be short-lived.", "On PET-MAD 55 of 112 starts of SiH2Cl2* on the clean face broke up, so it may split as it lands. Its state is only the lowest that stayed whole."]}, "run_times": ["a search for a fragment's layers with the learned potential PET-MAD (96 atoms): 1,677 s on 16 vCPUs (AMD EPYC).", "anneals by molecular dynamics, and relaxations with a learned potential, and not DFT (76 atoms): 158 s on one shared H100.", "relaxations with a learned potential, and not DFT (76 atoms): 2 s on one shared H100.", "rev-vdW-DF2 relaxation of a slab in our DFT code, 5 runs (76 atoms): 56 to 212 s each on 16 vCPUs (AMD EPYC, Intel Xeon).", "rev-vdW-DF2 single point on a slab in our DFT code, with a search for lower electronic states, 3 runs (76 to 81 atoms): 17 to 260 s each on 16 vCPUs (AMD EPYC, Intel Xeon).", "a search for a fragment's poses with the learned potential PET-MAD (69 atoms): 627 s on 16 vCPUs (AMD EPYC).", "a search for a step's saddles with the learned potential PET-MAD, 2 runs (69 to 81 atoms): 614 to 680 s each on 16 vCPUs (AMD EPYC).", "a search for a fragment's poses among spectators with the learned potential PET-MAD (81 atoms): 640 s on 16 vCPUs (AMD EPYC).", "rev-vdW-DF2 search for a saddle and its ends in our DFT code, with the learned potential PET-MAD choosing the steps (81 atoms): 518 s on 16 vCPUs (AMD EPYC).", "r²SCAN+rVV10 single point on a slab in our DFT code, with a search for lower electronic states, 2 runs (76 to 81 atoms): 79 to 152 s each on 16 vCPUs (AMD EPYC).", "optB88-vdW single point on a slab in our DFT code, with a search for lower electronic states, 2 runs (76 to 81 atoms): 58 to 138 s each on 16 vCPUs (Intel Xeon).", "RPBE single point on a slab in our DFT code, with a search for lower electronic states, 2 runs (76 to 81 atoms): 28 to 33 s each on 16 vCPUs (AMD EPYC).", "rev-vdW-DF2 force constants of an adsorbate by finite differences in our DFT code (81 atoms): 474 s on 16 vCPUs (Intel Xeon)."]}